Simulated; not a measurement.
{"formula": "BiNiCrO5", "space_group": "P-1", "property": "electronic permittivity and Born charges", "method": {"name": "HSE06 perturbation theory, with the ions held, on the structure from r²SCAN+U (U = 2.4 eV on Ni and 1 eV on Cr), in its magnetic order", "program": "dft", "known_error": "In our tests of HSE06 on 15 magnetic insulators, beside four in which it gave no value or didn't finish, the electronic permittivity was typically 6% from the measured one, and no crystal's mean error was much over 10%, except in two compounds of Eu, whose values were 20 and 51% too high."}, "notes": ["The indices and the reflectance, at normal incidence, hold well below the gap and above the vibrations, and the polarisability is by Clausius and Mossotti's relation. A single permittivity is a mean over directions, and the single index and the reflectance follow from the mean electronic permittivity. The principal indices are listed lowest first, and the birefringence is their spread.", "Tensors have x along a and y in the plane of a and b, and a Born tensor is that of the atom at its site's listed position, with a row for each direction of the field. An element's sites are numbered in the structure's order.", "The structure's stability wasn't tested in HSE06.", "The values leave out spin–orbit coupling.", "The remaining notes are on the crystal's structure and ground state.", "In our tests on oxides, the gap in r²SCAN with a U missed measured ones by 0.5 eV on average, and was about as often too wide as too narrow.", "r²SCAN+U can choose the wrong magnetic order, or give one to a crystal that really has none."], "caution": "Some of these results are doubtful; see the notes after them.", "values": {"electronic_permittivity": 5.12, "refractive_index": 2.26, "principal_refractive_indices": [2.151, 2.29, 2.343], "birefringence": 0.192, "reflectance_below_the_gap": 0.15, "electronic_polarisability_Å3_per_formula_unit": 14.4, "electronic_permittivity_tensor": [[4.9, 0.35, -0.08], [0.35, 5.08, -0.09], [-0.08, -0.09, 5.38]], "born_charges_e": [{"site": "Bi", "mean": 4.55, "tensor": [[4.25, 0.88, -0.17], [1.48, 4.29, -0.44], [-0.67, 0.19, 5.11]]}, {"site": "Ni", "mean": 2.37, "tensor": [[2.59, 0, -0.29], [-0.41, 2.29, 0.19], [0.24, 0.31, 2.24]]}, {"site": "Cr", "mean": 4.23, "tensor": [[3.5, 0.69, -0.03], [0.19, 4.06, 0.04], [-0.34, -0.67, 5.13]]}, {"site": "O1", "mean": -2.36, "tensor": [[-1.84, -0.17, -0.76], [0.02, -1.07, 0.61], [-0.85, 1.15, -4.17]]}, {"site": "O2", "mean": -2.42, "tensor": [[-1.69, -0.83, 1.14], [-0.94, -2.93, 1.28], [1.66, 1.19, -2.63]]}, {"site": "O3", "mean": -2.46, "tensor": [[-2.42, -0.54, -0.15], [-0.26, -3.02, -0.25], [-0.33, -0.74, -1.94]]}, {"site": "O4", "mean": -1.63, "tensor": [[-2.68, 0.31, 0.53], [0.19, -0.79, -0.1], [0.63, -0.02, -1.41]]}, {"site": "O5", "mean": -2.29, "tensor": [[-1.7, -0.33, -0.27], [-0.26, -2.83, -1.34], [-0.34, -1.41, -2.34]]}]}, "structure": {"cell": {"a": 5.22, "b": 6.76, "c": 6.804, "alpha": 111.32, "beta": 106.32, "gamma": 96.34}, "sites": [["Bi", "2i", 0.1029, 0.2636, 0.0321], ["Ni", "2i", 0.3312, 0.8593, 0.7372], ["Cr", "2i", 0.34, 0.3119, 0.6095], ["O", "2i", 0.0809, 0.2773, 0.3748], ["O", "2i", 0.2369, 0.1412, 0.7229], ["O", "2i", 0.2692, 0.9961, 0.0524], ["O", "2i", 0.3676, 0.735, 0.4283], ["O", "2i", 0.4136, 0.5835, 0.7948]], "relaxed_in": "r²SCAN+U (U = 2.4 eV on Ni and 1 eV on Cr)", "starting_structure": "a calculated one from the Open Quantum Materials Database"}, "ground_state": {"method": "r²SCAN+U", "program": "dft", "energy_above_hull_meV_per_atom": 50, "magnetic_order": "ferrimagnetic"}, "notes_on_the_results": {"notes": ["Where the gap without exact exchange is narrow or closed, as it is here, HSE06's electronic permittivity can be far off. In our test on PbS, as HSE06 relaxed it, it was 24% too low."]}, "run_times": {"this_property": ["HSE06 single point (16 atoms, 48 k-points, spin-polarised): 4.8 min on 16 vCPUs (AMD EPYC).", "HSE06 DFPT permittivity and Born charges with their ground state (16 atoms, 48 k-points, further k-points of its own for the field's response, spin-polarised): 16 min on 32 vCPUs (Intel Xeon).", "Together these used 9.7 vCPU-hours."]}}